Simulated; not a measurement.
{"formula": "TiMnPt6", "space_group": "P6_3/mmc", "property": "altermagnetism and spin splitting", "method": {"name": "r²SCAN", "program": "dft", "known_error": "Its classing of a given order agreed with a second analysis for all 137 antiferromagnets in our tests, so it is as sure as the calculated order and structure."}, "notes": ["The values leave out spin–orbit coupling.", "The remaining notes are on the crystal's structure and ground state.", "r²SCAN can give a metal moments that are too large, or that the real one lacks, and can choose the wrong order."], "structure": {"cell": {"a": 5.53, "c": 9.077}, "sites": [["Ti", "2a", 0, 0, 0], ["Mn", "2c", "1/3", "2/3", 0.25], ["Pt", "6g", 0.5, 0, 0], ["Pt", "6h", 0.8322, 0.6644, 0.25]], "relaxed_in": "r²SCAN", "starting_structure": "a calculated one, made by putting other elements into a structure from the Materials Project or the Crystallography Open Database and relaxing it with the learned potential PET-OMat"}, "values": {"is_altermagnet": false, "largest_spin_moment_within_a_sphere_μB": 4.16}, "ground_state": {"method": "r²SCAN", "program": "dft", "energy_above_hull_meV_per_atom": 43, "magnetic_order": "antiferromagnetic"}, "notes_on_the_results": {"notes": ["In the calculated order, spins are opposed in 2/3 of the Mn–Mn pairs at 5.53 Å and in 2/3 at 5.55 Å. The real crystal's pattern can be another.", "It isn't an altermagnet, since a translation takes one spin's atoms to the other's, which makes the two spins' bands the same at every k-point. None of the orders that were searched is one.", "The remaining notes are on the crystal's structure and ground state.", "The crystal lies 43 meV per atom above another structure of this formula, one from Alexandria in space group P4/mmm."]}}